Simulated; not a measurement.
{"formula": "K4HCl3", "space_group": "Cmmm", "property": "spin–orbit splittings at the band edges", "method": {"name": "r²SCAN with spin–orbit coupling", "program": "dft", "known_error": "In our tests on 11 semiconductors with no atom heavier than tellurium, r²SCAN's split-off energies were typically 5% under the measured ones (in Carrier and Wei, arXiv:cond-mat/0403409), while its gaps are usually too narrow, and its spin splittings have had only one test against measurement (Sakano et al., arXiv:1205.3005)."}, "notes": ["The bands, and so the gap, were made self-consistent with spin–orbit coupling, with no atom moved.", "The crystal has an inversion, which with time reversal keeps every level twofold, so no band's spins are split.", "Coordinates of k are in the reciprocal axes of the conventional cell.", "The remaining notes are on the crystal's structure and ground state.", "The gap in r²SCAN+rVV10 is typically 20 to 30% too narrow, by our tests."], "values": {"r²SCAN_gap_without_the_coupling_eV": 4.54, "r²SCAN_gap_with_the_coupling_eV": 4.54, "valence_top_at": "zone-boundary point k = (0, 0, 0.5)", "conduction_bottom_at": "zone-boundary point k = (0.5, 0.5, 0)", "valence_spin_splitting_meV": 0, "valence_spin_splitting_coefficient_α_eV_Å": 0, "conduction_spin_splitting_meV": 0, "conduction_spin_splitting_coefficient_α_eV_Å": 0}, "structure": {"cell": {"a": 8.683, "b": 12.26, "c": 4.333}, "sites": [["K", "4g", 0.2624, 0, 0], ["K", "4j", 0, 0.2572, 0.5], ["H", "2c", 0.5, 0, 0.5], ["Cl", "2d", 0, 0, 0.5], ["Cl", "4e", 0.25, 0.25, 0]], "relaxed_in": "r²SCAN+rVV10", "starting_structure": "a calculated one from the Alexandria database"}, "ground_state": {"method": "r²SCAN+rVV10", "program": "dft", "energy_above_hull_meV_per_atom": 15, "magnetic_order": "none"}, "notes_on_the_results": {"notes": ["Without the coupling, neither edge is a threefold level that lies clear of the other bands, so no split-off energy is given."]}, "run_times": {"this_property": ["r²SCAN single point, 2 runs (8 atoms): 5 s (54 k-points) and 10 s (180 k-points) on 4 vCPUs (Intel Xeon).", "r²SCAN single point with band energies, 2 runs (8 atoms, 54 k-points): 7 s (bands at 42 k-points) and 11 s (bands at 73 k-points) on 4 vCPUs.", "r²SCAN+SOC single point with band energies (8 atoms, 54 k-points, with a search for the band edges over many further k-points): 5 s on 16 vCPUs (AMD EPYC).", "Together these used 3.5 vCPU-minutes."]}}